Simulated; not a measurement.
{"property": "hyperfine couplings of a paramagnetic defect, as ESR and ENDOR would see them", "host": "monoclinic HfO₂", "formula": "HfO2", "defect": "C on a site of O next to Sc on a site of Hf", "symbol": "C_O–Sc_Hf", "charge": 2, "spin_S": "1/2", "lies_on": "site 2 of O's 2 kinds (3 Hf at a mean 2.08 Å in the crystal)", "method": "Every coupling is calculated by DFT, and not measured, in the plane-wave PAW program VASP 6.6.1 (a patched build), with the tensors as in Szász, Hornos, Marsman and Gali (Phys. Rev. B 88, 075202). Each is under its method's name: the screened hybrid HSE06; DD-PBE0, an unscreened hybrid with a share of 1/ε∞ = 0.22 of exact exchange (with ε∞ from r²SCAN in our DFT code); the meta-GGA r²SCAN; or the GGA PBEsol. With less exact exchange a trapped carrier tends to spread further. The cell has 144 sites, on r²SCAN's lattice from our DFT code, with the Γ point alone, a cutoff of 400 eV and the PAW files C, Hf_sv, O and Sc_sv. The starting structure and the spin came from an earlier search over sites, shapes and spins, in r²SCAN and HSE06 in our DFT code. HSE06 relaxed it at that spin, aiming at forces under 0.05 eV/Å. Each method was then made self-consistent at that one structure and spin, from HSE06's orbitals. The contact term includes VASP's perturbative term for the core's polarisation at C, O and Sc, which VASP finds with a GGA's potential in every method. It leaves out the frozen core's polarisation at Hf. No quadrupole coupling is given for Hf, as the field gradient there depends too much on the PAW file or on spin–orbit coupling. The calculation is scalar-relativistic, with no spin–orbit coupling, and so has no g shift and no orbital term. It has no vibrations either. Nuclear spins, moments and abundances are from EasySpin's table, after Stone (IAEA INDC(NDS)-0658 and 0650).", "lab_check": "For nuclei other than transition-metal guests' own, the method passed its check against 73 measured couplings of 45 centres: HSE06's median error in a coupling's size was 7%, with 65 within 30%. DD-PBE0's was 7%, r²SCAN's 10% and PBEsol's 19%. HSE06's median error in 16 measured quadrupole couplings' sizes was 8%, and 58 of 71 centres had the point group of their source's model. Signs weren't checked, and many of the measured values were read from abstracts or from others' tables. Another 8 measured centres have no finished calculation.", "known_error": "In tests in HSE06 on a few centres, the largest coupling of the atom with the most spin changed by up to 7% in a cell twice as large (5 centres, in SiC, AlN, Si₃N₄ and HfO₂), by up to 3% with a higher cutoff and finer grids (9 centres), and by under 1% when relaxed further (10). In the first two of those tests, weaker couplings changed by up to 11% and 6%. All of those were at the Γ point. For five more centres in smaller cells of InGaZnO₄, In₂O₃ and ZnO, three of them at a mean-value point, the higher cutoff and finer grids changed none by over 4%. In narrower gaps the spin reaches further, and the errors are larger: for Se⁺ in Si, in PBEsol, 512 sites on a mesh changed the nearest Si's coupling by about 20%, and a weaker one by over a factor of two. Each PAW file was tested on a few small radicals or free ions, against all-electron X2C in PySCF in the same functional, with the coupling's operator by our own code. Each isotope below has VASP's error in a for the worst test with s-like spin, and for the worst with pure p or d spin, whose a comes from polarisation alone, where there was such a test. Those errors are percentages of the all-electron HSE06 value, and a positive one lies on the side away from zero. With p or d spin, much of r²SCAN's and PBEsol's difference from HSE06 in a is this error in the core's treatment, so b and the atoms' spins compare the functionals more fairly. The field gradients weren't tested in that way. Quadrupole couplings of B, Zn, Ga, Ge and In may be somewhat off. Searching 61 defects again, with three times the random moves, found a lower state at 7 of their 183 stable charges (4%).", "definitions": "Couplings are for H = S·A·I, with the state's whole spin S, and include the sign of the isotope's magnetic moment. The isotropic part a is the contact term. The axial part b is half of the dipolar principal value of largest size, so an axial tensor has a + 2b along its axis and a − b across it. At g = 2, 28.0 MHz splits a line by 1 mT. Vzz is the electric field gradient's principal value of largest size, and η is |Vxx − Vyy|/|Vzz|. In the methods other than HSE06, b and Vzz are from the principal values whose axes lie nearest to HSE06's. An atom's spin is the net spin, in electrons, of all the space that is nearer to it than to any other atom, so a vacancy's is shared among its neighbours. The parts by angular momentum are those within its PAW sphere, which misses much of a diffuse orbital and can take in some of a neighbour's. Places are in Å from the defect's middle. They and the axes are in the Cartesian frame of the primitive cell below. A small v is a vacancy.", "structure_in_HSE06": {"in_words": "One Sc lies on a 7-fold site of Hf, with 6 O at 2.04 to 2.24 Å and 1 C at 2.65 Å. One C lies between the sites, with 2 O at 1.37 to 1.42 Å, 2 Hf at 2.29 to 2.44 Å and 1 Sc at 2.65 Å. A 3-fold site of O is empty, 2.22 Å from the Sc and 1.05 Å from the C. Those two atoms are 2.65 Å apart. Of the host's other atoms, these have drawn apart: Hf–O from 2.14 to 3.12 Å.", "atoms_as_element_x_y_z_spin": ["Sc -0.72 -0.82 -1.16 0.00", "C 0.61 0.85 0.42 0.54", "O 0.56 1.01 -0.93 0.12", "O 0.79 2.04 1.17 0.08", "O 1.09 -1.70 -0.82 0.00", "O -1.33 -2.17 -2.60 0.00", "O -1.74 -2.24 0.05 0.00", "Hf 1.91 -1.13 1.01 0.05", "O -2.18 0.41 -0.10 0.01", "O -1.59 0.41 -2.77 0.00", "Hf -1.32 1.50 1.48 0.10", "O 3.04 0.47 -0.18 0.02", "O -0.31 0.77 3.19 0.00", "O 0.61 -2.49 1.75 0.00", "O 2.52 0.33 2.44 0.01", "Hf 2.39 1.98 -1.56 0.01"]}, "spin_on_all_atoms_by_element": {"HSE06": {"C": 0.54, "Hf": 0.17, "O": 0.29, "Sc": 0.0}, "DD-PBE0": {"C": 0.53, "Hf": 0.17, "O": 0.29, "Sc": 0.0}, "r²SCAN": {"C": 0.53, "Hf": 0.17, "O": 0.29, "Sc": 0.0}, "PBEsol": {"C": 0.48, "Hf": 0.19, "O": 0.32, "Sc": 0.01}}, "isotopes": {"¹³C": {"I": "1/2", "γ/2π_MHz/T": 10.708, "natural_abundance_percent": 1.07, "tests_on_radicals": {"with s-like spin": {"all_electron_a_in_HSE06_MHz": 288, "VASP's_error_percent": {"HSE06": 1, "r²SCAN": 9, "PBEsol": 5}}, "with pure p spin": {"all_electron_a_in_HSE06_MHz": 83.2, "VASP's_error_percent": {"HSE06": 5, "r²SCAN": 40, "PBEsol": 19}}, "VASP's_error_in_b_in_HSE06_percent": 3}}, "⁴⁵Sc": {"I": "7/2", "γ/2π_MHz/T": 10.359, "Q_barn": -0.22, "natural_abundance_percent": 100.0, "tests_on_radicals": {"with pure d spin": {"all_electron_a_in_HSE06_MHz": -230, "VASP's_error_percent": {"HSE06": 3, "r²SCAN": -24, "PBEsol": 4}}, "with s-like spin": {"all_electron_a_in_HSE06_MHz": 1569, "VASP's_error_percent": {"HSE06": -4, "r²SCAN": 1, "PBEsol": -4}}, "VASP's_error_in_b_in_HSE06_percent": 13}}, "¹⁷⁷Hf": {"I": "7/2", "γ/2π_MHz/T": 1.728, "Q_barn": 3.37, "natural_abundance_percent": 18.6, "tests_on_radicals": {"with pure d spin": "none", "with s-like spin": {"all_electron_a_in_HSE06_MHz": 511, "VASP's_error_percent": {"HSE06": 10, "r²SCAN": 10, "PBEsol": 12}}, "VASP's_error_in_b_in_HSE06_percent": -7}}, "¹⁷O": {"I": "5/2", "γ/2π_MHz/T": -5.774, "Q_barn": -0.0256, "natural_abundance_percent": 0.038, "tests_on_radicals": {"with s-like spin": {"all_electron_a_in_HSE06_MHz": -275, "VASP's_error_percent": {"HSE06": 3, "r²SCAN": 15, "PBEsol": 6}}, "with pure p spin": {"all_electron_a_in_HSE06_MHz": -58.8, "VASP's_error_percent": {"HSE06": 5, "r²SCAN": 69, "PBEsol": 19}}, "VASP's_error_in_b_in_HSE06_percent": 2}}}, "about_the_shells": "No symmetry was imposed on the runs. The approximate point group has those of the crystal's operations that keep the nearby atoms within 0.07 Å (0.2 Å in a flexible network, if its bonds match), and the main spins and their couplings within 15%, in HSE06 or on a mesh if one was run. Spins and tensors are averaged over it, since the supercell and its k-point often have less symmetry than the defect. Where they split like nuclei by more than that, the group found is too low. A shell is the nuclei of one element that lie about as far from the defect's middle and whose principal values match within about 5% of the largest, by symmetry or by chance. Its values are their mean, and its place, neighbours and axis are those of one of them. Only the defect's own atoms, those with the most spin and the most strongly coupled are given, and none that lies nearly as close to the defect's image in the next cell. The values are for one frozen structure, whose spin can be gathered on fewer atoms than ESR finds. A real centre that hops or tunnels between like distortions shows their average, and one on another of the host's sites may differ.", "approximate_point_group": "C1", "shells": [{"nucleus": "¹³C", "count": 1, "role": "the defect's own and the one with the most spin in HSE06", "place_Å": "0.61 0.85 0.42", "neighbours": "2 O at 1.37 to 1.42 Å, 2 Hf at 2.29 to 2.44 Å and 1 Sc at 2.65 Å", "spin_on_each_atom": {"HSE06": 0.537, "DD-PBE0": 0.533, "r²SCAN": 0.532, "PBEsol": 0.481}, "spin_in_its_sphere_in_HSE06": {"s": 0.021, "p": 0.293}, "isotropic_a_MHz": {"HSE06": 81.7, "DD-PBE0": 79.0, "r²SCAN": 129, "PBEsol": 61.6}, "core's_part_of_a_in_HSE06_MHz": -65.5, "axial_b_MHz": {"HSE06": 59.2, "DD-PBE0": 58.7, "r²SCAN": 61.4, "PBEsol": 51.7}, "principal_values_in_HSE06_MHz": [200, 23.9, 21.1], "axis_of_b_in_HSE06": "0.97 -0.24 0.01"}, {"nucleus": "⁴⁵Sc", "count": 1, "role": "the defect's own", "place_Å": "-0.72 -0.82 -1.16", "from_the_nearest_atom_with_the_most_spin_Å": 2.65, "neighbours": "6 O at 2.04 to 2.24 Å and 1 C at 2.65 Å", "spin_on_each_atom": {"HSE06": 0.002, "DD-PBE0": 0.002, "r²SCAN": 0.002, "PBEsol": 0.006}, "spin_in_its_sphere_in_HSE06": {"d": 0.001}, "isotropic_a_MHz": {"HSE06": -3.58, "DD-PBE0": -3.46, "r²SCAN": -3.81, "PBEsol": -3.13}, "core's_part_of_a_in_HSE06_MHz": -0.32, "axial_b_MHz": {"HSE06": -0.65, "DD-PBE0": -0.66, "r²SCAN": -0.68, "PBEsol": -0.75}, "principal_values_in_HSE06_MHz": [-4.89, -3.18, -2.68], "axis_of_b_in_HSE06": "-0.68 0.07 0.73", "quadrupole_coupling_eQVzz/h_MHz": {"HSE06": -20.3, "DD-PBE0": -20.3, "r²SCAN": -20.4, "PBEsol": -19.6}, "η_in_HSE06": 0.99}, {"nucleus": "¹⁷⁷Hf", "count": 1, "place_Å": "1.91 -1.13 1.01", "from_the_nearest_atom_with_the_most_spin_Å": 2.44, "neighbours": "6 O at 2.03 to 2.29 Å and 1 C at 2.44 Å", "spin_on_each_atom": {"HSE06": 0.052, "DD-PBE0": 0.052, "r²SCAN": 0.051, "PBEsol": 0.057}, "spin_in_its_sphere_in_HSE06": {"s": 0.002, "p": 0.004, "d": 0.04}, "isotropic_a_MHz": {"HSE06": 63.4, "DD-PBE0": 63.6, "r²SCAN": 57.5, "PBEsol": 63.2}, "axial_b_MHz": {"HSE06": 6.51, "DD-PBE0": 6.57, "r²SCAN": 6.03, "PBEsol": 6.55}, "principal_values_in_HSE06_MHz": [76.5, 57.1, 56.7], "axis_of_b_in_HSE06": "-0.56 0.77 -0.30"}, {"nucleus": "¹⁷⁷Hf", "count": 1, "place_Å": "-1.32 1.50 1.48", "from_the_nearest_atom_with_the_most_spin_Å": 2.29, "neighbours": "6 O at 2.07 to 2.20 Å and 1 C at 2.29 Å", "spin_on_each_atom": {"HSE06": 0.1, "DD-PBE0": 0.099, "r²SCAN": 0.099, "PBEsol": 0.1}, "spin_in_its_sphere_in_HSE06": {"s": 0.001, "p": 0.006, "d": 0.085}, "isotropic_a_MHz": {"HSE06": 37.8, "DD-PBE0": 37.6, "r²SCAN": 35.1, "PBEsol": 30.3}, "axial_b_MHz": {"HSE06": 11.9, "DD-PBE0": 11.9, "r²SCAN": 11.3, "PBEsol": 11.2}, "principal_values_in_HSE06_MHz": [61.6, 28.9, 23.0], "axis_of_b_in_HSE06": "-0.35 0.72 0.59"}, {"nucleus": "¹⁷O", "count": 1, "place_Å": "0.56 1.01 -0.93", "from_the_nearest_atom_with_the_most_spin_Å": 1.37, "neighbours": "1 C at 1.37 Å, 1 Hf at 2.17 Å and 1 Sc at 2.24 Å", "spin_on_each_atom": {"HSE06": 0.123, "DD-PBE0": 0.124, "r²SCAN": 0.12, "PBEsol": 0.13}, "spin_in_its_sphere_in_HSE06": {"s": 0.002, "p": 0.092}, "isotropic_a_MHz": {"HSE06": -14.4, "DD-PBE0": -13.4, "r²SCAN": -23.4, "PBEsol": -5.84}, "core's_part_of_a_in_HSE06_MHz": 16.8, "axial_b_MHz": {"HSE06": -21.7, "DD-PBE0": -21.7, "r²SCAN": -20.6, "PBEsol": -21.2}, "principal_values_in_HSE06_MHz": [-57.8, 8.23, 6.37], "axis_of_b_in_HSE06": "0.94 -0.33 0.04", "quadrupole_coupling_eQVzz/h_MHz": {"HSE06": -7.49, "DD-PBE0": -7.46, "r²SCAN": -7.48, "PBEsol": -6.87}, "η_in_HSE06": 0.56}, {"nucleus": "¹⁷O", "count": 1, "place_Å": "0.79 2.04 1.17", "from_the_nearest_atom_with_the_most_spin_Å": 1.42, "neighbours": "1 C at 1.42 Å and 3 Hf at 2.20 to 2.56 Å", "spin_on_each_atom": {"HSE06": 0.085, "DD-PBE0": 0.085, "r²SCAN": 0.084, "PBEsol": 0.089}, "spin_in_its_sphere_in_HSE06": {"s": 0.001, "p": 0.052}, "isotropic_a_MHz": {"HSE06": -8.97, "DD-PBE0": -8.39, "r²SCAN": -17.7, "PBEsol": -3.4}, "core's_part_of_a_in_HSE06_MHz": 9.79, "axial_b_MHz": {"HSE06": -13.7, "DD-PBE0": -13.7, "r²SCAN": -13.0, "PBEsol": -13.4}, "principal_values_in_HSE06_MHz": [-36.4, 6.22, 3.27], "axis_of_b_in_HSE06": "0.98 -0.10 0.18", "quadrupole_coupling_eQVzz/h_MHz": {"HSE06": -7.81, "DD-PBE0": -7.77, "r²SCAN": -7.77, "PBEsol": -7.22}, "η_in_HSE06": 0.59}, {"nucleus": "¹⁷⁷Hf", "count": 1, "place_Å": "2.39 1.98 -1.56", "from_the_nearest_atom_with_the_most_spin_Å": 2.9, "neighbours": "7 O at 2.07 to 2.21 Å", "spin_on_each_atom": {"HSE06": 0.01, "DD-PBE0": 0.01, "r²SCAN": 0.011, "PBEsol": 0.013}, "spin_in_its_sphere_in_HSE06": {"p": 0.001, "d": 0.008}, "isotropic_a_MHz": {"HSE06": 17.9, "DD-PBE0": 18.2, "r²SCAN": 18.0, "PBEsol": 19.9}, "axial_b_MHz": {"HSE06": 1.99, "DD-PBE0": 2.03, "r²SCAN": 1.91, "PBEsol": 2.33}, "principal_values_in_HSE06_MHz": [21.9, 16.0, 15.8], "axis_of_b_in_HSE06": "0.74 0.66 -0.13"}, {"nucleus": "¹⁷O", "count": 1, "place_Å": "3.04 0.47 -0.18", "from_the_nearest_atom_with_the_most_spin_Å": 2.54, "neighbours": "4 Hf at 2.11 to 2.29 Å", "spin_on_each_atom": {"HSE06": 0.022, "DD-PBE0": 0.022, "r²SCAN": 0.023, "PBEsol": 0.024}, "spin_in_its_sphere_in_HSE06": {"s": 0.001, "p": 0.011}, "isotropic_a_MHz": {"HSE06": -10.9, "DD-PBE0": -10.7, "r²SCAN": -12.9, "PBEsol": -9.2}, "core's_part_of_a_in_HSE06_MHz": 1.79, "axial_b_MHz": {"HSE06": -2.89, "DD-PBE0": -2.89, "r²SCAN": -3.07, "PBEsol": -2.89}, "principal_values_in_HSE06_MHz": [-16.6, -8.07, -7.89], "axis_of_b_in_HSE06": "0.87 -0.25 -0.42", "quadrupole_coupling_eQVzz/h_MHz": {"HSE06": -1.05, "DD-PBE0": -1.04, "r²SCAN": -1.0, "PBEsol": -0.98}, "η_in_HSE06": 0.52}], "agreement_between_methods": {"about": "Each is against HSE06. The overlap is 1 − Σ|s − s′|/Σ(|s| + |s′|) over all atoms, and is 1 where their spins are the same. The counts and the mean are over the shells above that have a principal value of 5 MHz or more in HSE06, and the mean is of the changes' sizes, in the principal value whose axis lies nearest to that of HSE06's largest. DD-PBE0 has nearly HSE06's share of exact exchange in this host, so their agreement is little test.", "DD-PBE0": {"overlap_of_the_atoms'_spins": 1.0, "shells_with_the_same_sign_of_a": "7 of 7", "same_strongest_shell": true, "mean_change_in_the_largest_principal_value_percent": 1}, "r²SCAN": {"overlap_of_the_atoms'_spins": 0.99, "shells_with_the_same_sign_of_a": "7 of 7", "same_strongest_shell": true, "mean_change_in_the_largest_principal_value_percent": 13}, "PBEsol": {"overlap_of_the_atoms'_spins": 0.94, "shells_with_the_same_sign_of_a": "7 of 7", "same_strongest_shell": true, "mean_change_in_the_largest_principal_value_percent": 13}}, "host_crystal": {"space_group": "P2_1/c", "primitive_cell_Å": ["5.1136 0.0000 -0.0068", "0.0000 5.1816 0.0000", "-0.8647 0.0000 5.2237"], "supercell_matrix": [[-1, 2, -1], [1, 2, 1], [2, -1, -1]], "nearest_image_Å": 12.4}, "run_times": ["a rough start in PBEsol or PBEsol+U, an HSE06 relaxation, and the couplings in HSE06 and then in the three other methods, in VASP (144 atoms): 13,893 s on 16 vCPUs (AMD EPYC)."]}